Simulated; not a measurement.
{"material": "amorphous Ca₀.₉Pr₀.₁O₁.₀₅ on GaN", "family": "amorphous insulators on GaN and silicon carbide", "design": {"channel": "GaN", "host": "Ca", "guest": "Pr", "share": 0.1, "nitrogen": 0}, "what": "one cell of amorphous Ca₀.₉Pr₀.₁O₁.₀₅", "formula": "Ca50Pr6O59", "method": "Quenched from the melt with the learned potential PET-MAD, which also gave the vibrations, and relaxed with its cell in r²SCAN (our DFT code). The gap with vibrations is from one snapshot, so its difference from the gap at rest is noisy. A gap is at Γ. It passes over one filled level for every 20 anions, and up to as many empty ones that are spread over fewer than ten atoms. Our DFT code is version 0.2.0, and VASP is version 6.6.1, in our patched build r10. PET-MAD gives forces in two ways, as the gradient of its energy and by a quicker direct prediction, which needn't agree with it. This cell was quenched with the gradient, and the glasses in the method's own check against measurements with the direct forces. The optical permittivity is from r²SCAN in VASP.", "check_against_measurements": {"summary": "Barriers for holes were compared with 18 photoemission values from three groups, mostly of simple oxides on GaN. A change of insulator within one group's values was 0.63 eV off, against 1.03 eV for predicting no change, but among the metal oxides alone it was hardly better than predicting no change. Barriers for electrons failed the same check (1.6 eV off, no better than no change), and oxynitrides, the interface's own dipole and the other properties are unchecked.", "properties": {"barrier for holes": {"bar": "missed, with an error in a change of 0.63 eV, where 0.5 was allowed and predicting no change gives 1.03", "least_change_taken_as_resolved": "0.65 eV"}}, "failed": {"barrier for electrons": "an error in a change of 1.63 eV, against a bar of 0.50 and 1.60 for predicting no change"}}, "known_limit": "Against 12 measured cases on GaN and SiC, ten of this method's conduction edges were within about 0.8 eV, as often high as low. MgO's was about 3 eV too low, and that of an oxide of Al and Ti 1.5 eV too high. So a change in the barrier for electrons between insulators was no better than predicting none. Where our DFT code holds a lanthanide's 4f shell in the core, it uses pslibrary's PAW files with an added f projector. That projector was set by agreement with VASP, so a repeat in VASP isn't wholly independent.", "caveats": ["The learned potential treated Pr as La. DFT has Pr with its 4f shell in the core, so the edges leave out any 4f levels.", "By our own rule, a cell is partly crystallised if its cations' strongest Bragg peak is over half a perfect crystal's. Glassy ones have 0.15 to 0.4 of it, and some lie between.", "The hybrid's gaps of these glasses can miss those of real films by about 2 eV either way. Silica's is 9.9 eV against a measured 8.9 (Afanas'ev and Stesmans, 2000), and MgO's barriers on GaN are 2.3 eV for holes and 0.1 for electrons, against a measured 1.2 and 2.8 (Supardan and colleagues, 2019)."], "quench_ps": 13.8, "partly_crystallised": false, "density_g_cm3": 3.394, "optical_permittivity_zz": 3.473, "gap_ev": {"r2scan": 3.183, "hse06": 4.13, "dielectric_dependent_pbe0": 5.177, "dielectric_dependent_pbe0_with_vibrations": 5.002}, "cations": {"Ca": {"anions_around": 5.12, "median_bond_angstrom": 2.337}, "Pr": {"anions_around": 6.167, "median_bond_angstrom": 2.443}}, "largest_force_left_ev_angstrom": 0.047, "structure_from_learned_potential": {"lattice_angstrom": [[12.328, 0.0, 0.0], [0.0, 12.328, 0.0], [0.0, 0.0, 12.328]], "sites_fractional": [["Ca", 0.1252, 0.5573, 0.083], ["O", 0.2552, 0.8929, 0.0329], ["O", 0.6551, 0.4106, 0.5268], ["Pr", 0.2706, 0.643, 0.308], ["O", 0.2427, 0.8235, 0.316], ["O", 0.2426, 0.1843, 0.8026], ["Ca", 0.0417, 0.5654, 0.4357], ["Ca", 0.8146, 0.7741, 0.5589], ["O", 0.9984, 0.8494, 0.2337], ["Ca", 0.0826, 0.847, 0.3966], ["O", 0.7347, 0.6348, 0.9372], ["O", 0.8948, 0.7069, 0.7095], ["Ca", 0.215, 0.2818, 0.1303], ["Ca", 0.4934, 0.2622, 0.1018], ["Ca", 0.9472, 0.048, 0.5178], ["O", 0.8592, 0.8235, 0.0453], ["O", 0.0749, 0.373, 0.0427], ["Ca", 0.8457, 0.9756, 0.9413], ["Ca", 0.537, 0.5571, 0.5689], ["O", 0.1493, 0.7436, 0.7469], ["Ca", 0.4147, 0.7353, 0.0951], ["Ca", 0.2442, 0.803, 0.602], ["O", 0.6093, 0.3874, 0.1839], ["O", 0.3571, 0.9385, 0.5475], ["Ca", 0.7683, 0.577, 0.7708], ["Ca", 0.7417, 0.2521, 0.4666], ["O", 0.847, 0.0867, 0.3518], ["O", 0.4526, 0.1007, 0.981], ["O", 0.3147, 0.3357, 0.9842], ["O", 0.1184, 0.0307, 0.3599], ["O", 0.4095, 0.0015, 0.2589], ["O", 0.9207, 0.0484, 0.0935], ["Ca", 0.9936, 0.1874, 0.0103], ["O", 0.3773, 0.6476, 0.916], ["Ca", 0.4174, 0.2364, 0.8567], ["Ca", 0.2394, 0.9791, 0.2195], ["O", 0.574, 0.9501, 0.7043], ["O", 0.6739, 0.888, 0.2218], ["O", 0.5455, 0.3476, 0.9337], ["Ca", 0.562, 0.6787, 0.8994], ["Ca", 0.168, 0.3496, 0.8776], ["O", 0.3037, 0.5788, 0.1359], ["Ca", 0.7377, 0.2602, 0.2145], ["O", 0.8517, 0.9409, 0.623], ["O", 0.0923, 0.2893, 0.287], ["O", 0.5466, 0.6068, 0.0778], ["Ca", 0.2731, 0.0641, 0.9672], ["Ca", 0.7034, 0.247, 0.9349], ["O", 0.7618, 0.376, 0.8156], ["Pr", 0.0162, 0.3049, 0.4585], ["Ca", 0.4098, 0.8726, 0.3804], ["Ca", 0.0852, 0.1114, 0.755], ["Ca", 0.5263, 0.8129, 0.6021], ["Ca", 0.5857, 0.388, 0.7585], ["O", 0.0844, 0.7123, 0.9997], ["Ca", 0.7079, 0.5129, 0.0897], ["O", 0.8446, 0.1908, 0.5969], ["O", 0.3838, 0.4995, 0.3931], ["Ca", 0.8441, 0.9435, 0.2134], ["Ca", 0.7269, 0.0585, 0.6845], ["Ca", 0.2896, 0.5356, 0.5457], ["O", 0.0721, 0.5631, 0.2593], ["Ca", 0.5349, 0.9893, 0.1291], ["O", 0.5898, 0.1547, 0.4646], ["O", 0.9033, 0.6825, 0.4196], ["Pr", 0.8993, 0.3331, 0.7058], ["O", 0.3924, 0.6787, 0.613], ["O", 0.4136, 0.4252, 0.6445], ["O", 0.0182, 0.9776, 0.8713], ["O", 0.6675, 0.669, 0.511], ["O", 0.7265, 0.6173, 0.2531], ["O", 0.5266, 0.2125, 0.7056], ["O", 0.5538, 0.846, 0.997], ["O", 0.9494, 0.5135, 0.8165], ["O", 0.0924, 0.1893, 0.5865], ["Ca", 0.9131, 0.4142, 0.9572], ["Ca", 0.2488, 0.303, 0.6359], ["O", 0.6026, 0.139, 0.2076], ["Ca", 0.9992, 0.8637, 0.7196], ["Ca", 0.6629, 0.0223, 0.3594], ["Ca", 0.2317, 0.7565, 0.9061], ["O", 0.8346, 0.2913, 0.0649], ["O", 0.9329, 0.46, 0.555], ["Ca", 0.6897, 0.7588, 0.087], ["Ca", 0.5126, 0.5291, 0.2521], ["O", 0.3426, 0.2133, 0.4901], ["O", 0.365, 0.2753, 0.2288], ["O", 0.8498, 0.3578, 0.3428], ["O", 0.2026, 0.47, 0.7379], ["Pr", 0.0555, 0.5904, 0.6934], ["O", 0.1496, 0.1094, 0.0978], ["Pr", 0.0561, 0.8913, 0.0581], ["Pr", 0.7761, 0.5276, 0.425], ["Ca", 0.2169, 0.0607, 0.5072], ["Ca", 0.0162, 0.1184, 0.2508], ["O", 0.7202, 0.0778, 0.8694], ["O", 0.5811, 0.8918, 0.4519], ["Ca", 0.4142, 0.4875, 0.012], ["O", 0.095, 0.9325, 0.5783], ["Ca", 0.4547, 0.1582, 0.3302], ["O", 0.0023, 0.2551, 0.8403], ["Ca", 0.9193, 0.6785, 0.2259], ["Ca", 0.4997, 0.3014, 0.5446], ["Ca", 0.6293, 0.7544, 0.3418], ["Ca", 0.4815, 0.0641, 0.5949], ["O", 0.5784, 0.5735, 0.749], ["O", 0.1613, 0.4135, 0.4939], ["O", 0.1682, 0.6705, 0.4942], ["O", 0.9078, 0.5455, 0.0863], ["Ca", 0.912, 0.6737, 0.9473], ["Ca", 0.2775, 0.3448, 0.3673], ["O", 0.4568, 0.7131, 0.2837], ["Ca", 0.3695, 0.565, 0.758], ["Ca", 0.9696, 0.4066, 0.2001], ["Ca", 0.5588, 0.9882, 0.8765]]}, "structure_after_r2scan": {"lattice_angstrom": [[12.256, 0.142, 0.049], [0.142, 12.144, -0.018], [0.049, -0.018, 12.472]], "sites_fractional": [["Ca", 0.1279, 0.5553, 0.0854], ["O", 0.2573, 0.887, 0.0357], ["O", 0.651, 0.41, 0.5147], ["Pr", 0.274, 0.6419, 0.3061], ["O", 0.2395, 0.8256, 0.3236], ["O", 0.2474, 0.1792, 0.8026], ["Ca", 0.0402, 0.5736, 0.4339], ["Ca", 0.8114, 0.7788, 0.5589], ["O", 0.0067, 0.8607, 0.2331], ["Ca", 0.0775, 0.846, 0.3969], ["O", 0.738, 0.6296, 0.9363], ["O", 0.8926, 0.7101, 0.7059], ["Ca", 0.2136, 0.2764, 0.1308], ["Ca", 0.4898, 0.2559, 0.0955], ["Ca", 0.9507, 0.0542, 0.5227], ["O", 0.8592, 0.8197, 0.0554], ["O", 0.0771, 0.3701, 0.0425], ["Ca", 0.8393, 0.9736, 0.9506], ["Ca", 0.535, 0.5526, 0.5647], ["O", 0.1456, 0.746, 0.7507], ["Ca", 0.4122, 0.7346, 0.093], ["Ca", 0.2416, 0.8117, 0.6093], ["O", 0.6053, 0.3804, 0.1709], ["O", 0.3523, 0.9433, 0.5462], ["Ca", 0.7717, 0.5763, 0.7682], ["Ca", 0.744, 0.2485, 0.4608], ["O", 0.8394, 0.0926, 0.3496], ["O", 0.4537, 0.095, 0.9798], ["O", 0.3177, 0.3272, 0.9853], ["O", 0.1013, 0.0351, 0.3801], ["O", 0.404, 0.0007, 0.2591], ["O", 0.9128, 0.052, 0.0962], ["Ca", 0.9944, 0.1822, 0.0075], ["O", 0.3784, 0.6418, 0.9163], ["Ca", 0.4218, 0.2301, 0.8506], ["Ca", 0.2341, 0.9757, 0.2238], ["O", 0.5811, 0.9404, 0.7048], ["O", 0.6725, 0.8815, 0.2235], ["O", 0.5452, 0.3459, 0.9246], ["Ca", 0.5635, 0.6726, 0.9002], ["Ca", 0.172, 0.3465, 0.8778], ["O", 0.3047, 0.5783, 0.1363], ["Ca", 0.7359, 0.2545, 0.2116], ["O", 0.852, 0.945, 0.6203], ["O", 0.0928, 0.2883, 0.2841], ["O", 0.5493, 0.6045, 0.0762], ["Ca", 0.2763, 0.0599, 0.9689], ["Ca", 0.7071, 0.2512, 0.9335], ["O", 0.7667, 0.3735, 0.8098], ["Pr", 0.0184, 0.311, 0.4544], ["Ca", 0.4061, 0.8725, 0.3837], ["Ca", 0.0911, 0.105, 0.7518], ["Ca", 0.5345, 0.8005, 0.6051], ["Ca", 0.5913, 0.384, 0.7525], ["O", 0.0847, 0.7114, 0.0024], ["Ca", 0.7117, 0.5041, 0.088], ["O", 0.8446, 0.1966, 0.5952], ["O", 0.3842, 0.5054, 0.3953], ["Ca", 0.842, 0.9415, 0.212], ["Ca", 0.7241, 0.0674, 0.6889], ["Ca", 0.2881, 0.5424, 0.546], ["O", 0.0774, 0.5694, 0.2601], ["Ca", 0.5315, 0.9841, 0.1295], ["O", 0.5887, 0.1543, 0.4568], ["O", 0.9, 0.6953, 0.4113], ["Pr", 0.9116, 0.3331, 0.7031], ["O", 0.3895, 0.6815, 0.6152], ["O", 0.4147, 0.4231, 0.6432], ["O", 0.0117, 0.9793, 0.8809], ["O", 0.6642, 0.6706, 0.5139], ["O", 0.7144, 0.6032, 0.2594], ["O", 0.5392, 0.2025, 0.6992], ["O", 0.5559, 0.8426, 0.9971], ["O", 0.952, 0.5144, 0.8151], ["O", 0.0888, 0.2075, 0.5948], ["Ca", 0.9186, 0.414, 0.9537], ["Ca", 0.2463, 0.3101, 0.6338], ["O", 0.6005, 0.1336, 0.2039], ["Ca", 0.9929, 0.8684, 0.7266], ["Ca", 0.662, 0.0206, 0.3561], ["Ca", 0.2297, 0.7513, 0.9069], ["O", 0.833, 0.2999, 0.0653], ["O", 0.9324, 0.4675, 0.5529], ["Ca", 0.6871, 0.7513, 0.0895], ["Ca", 0.5216, 0.5287, 0.2504], ["O", 0.339, 0.2192, 0.4849], ["O", 0.364, 0.2781, 0.2259], ["O", 0.8512, 0.3594, 0.3422], ["O", 0.2029, 0.4697, 0.7369], ["Pr", 0.056, 0.5941, 0.6906], ["O", 0.1464, 0.1009, 0.0999], ["Pr", 0.0579, 0.8953, 0.0561], ["Pr", 0.7768, 0.5274, 0.4271], ["Ca", 0.2163, 0.07, 0.5136], ["Ca", 0.0088, 0.1161, 0.2544], ["O", 0.7188, 0.0776, 0.8715], ["O", 0.5765, 0.8956, 0.4566], ["Ca", 0.4178, 0.4829, 0.0138], ["O", 0.101, 0.9594, 0.6129], ["Ca", 0.4525, 0.1594, 0.327], ["O", 0.0066, 0.2548, 0.8419], ["Ca", 0.9251, 0.6848, 0.2206], ["Ca", 0.4994, 0.2952, 0.5434], ["Ca", 0.6278, 0.7527, 0.3447], ["Ca", 0.4928, 0.0493, 0.5845], ["O", 0.5801, 0.5734, 0.7442], ["O", 0.1603, 0.424, 0.4899], ["O", 0.1597, 0.6802, 0.5018], ["O", 0.9105, 0.5481, 0.0877], ["Ca", 0.9136, 0.6727, 0.9489], ["Ca", 0.278, 0.3512, 0.3646], ["O", 0.4563, 0.7151, 0.2807], ["Ca", 0.3724, 0.5632, 0.7571], ["Ca", 0.9667, 0.4054, 0.1971], ["Ca", 0.5617, 0.9821, 0.8752]]}, "run_times": ["r²SCAN and HSE06 on the channel's crystal in our DFT code (4 atoms): 11 s on 16 vCPUs (Intel Xeon).", "melt and quench of the insulator on the channel with PET-MAD, 10 runs (292 atoms): 1,113 to 1,655 s each on 16 vCPUs (AMD EPYC).", "r²SCAN relaxation of the stack in our DFT code, 10 runs (382 atoms): 579 to 1,709 s each on 16 vCPUs (Intel Xeon).", "melt, quench and vibrations of the glass with PET-MAD, on its energy's gradient, 6 runs (115 atoms): 2,747 to 2,853 s each on 4 vCPUs (AMD EPYC).", "r²SCAN relaxation of the glass in our DFT code, 6 runs (115 atoms): 248 to 615 s each on 16 vCPUs (AMD EPYC, Intel Xeon).", "levels of the glass in our DFT code, once with HSE06 and twice with dielectric-dependent PBE0, 6 runs (115 atoms): 526 to 1,314 s each on 16 vCPUs (Intel Xeon)."]}